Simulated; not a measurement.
{"formula": "YOF", "space_group": "R-3m", "property": "a dopant's or impurity's charge states, levels and formation energy", "of": {"defect": "interstitial As"}, "series": ["Guests between the atoms in YOF (R-3m)", "As between the atoms in different crystals"], "results": {"r²SCAN": {"method": {"name": "r²SCAN supercell at one k-point, searched from several starting structures in PBEsol, corrected for its size, and set against HSE06's band edges, with the energies of the states that are stable or nearly so from a larger supercell of 132 atoms", "program": "VASP 6.6.1 for the supercells and the alignment of the band edges, and our DFT code for the host's permittivities, gap in HSE06 and competing phases, with our own scripts for the search, the relaxations and the size correction", "known_error": "As it's run here, against 10 measured levels of interstitials (all in Si or Ge), this method was 0.08 eV off on average, or 7% of the gap (18% at worst), where guessing mid-gap is 27% off. Any that it didn't find in the gap (2) count as at its edge. That passed our mark. The tests of the method as it's run here weren't blind: the calculation, and our rules for which values count, were refined after results on those cases had been seen, though nothing was fitted to them. Formation energies were checked only for 8 interstitial 3d metals in Si, and were 0.43 eV (16%) from measured ones on average, and mostly too low.", "formation_energies": "They are VASP's, all lowered by 0.12 eV, which is our DFT code's difference from it on single points at a charge of +3, each with its own elements. That is because VASP's PAW files here are lighter. At a charge of +5 the shifted energy still lies about 0.12 eV above our DFT code's."}, "values": {"host_band_gap_in_HSE06_eV": 6.64, "stable_charges": [5, 3, 1, -1, -3], "further_charges_may_be_stable": true, "transition_levels": [{"charges": "+5/+3", "above_valence_band_eV": 1.26, "below_conduction_band_eV": 5.38}, {"charges": "+3/+1", "above_valence_band_eV": 3.35, "below_conduction_band_eV": 3.29}, {"charges": "+1/-1", "above_valence_band_eV": 3.72, "below_conduction_band_eV": 2.92}, {"charges": "-1/-3", "above_valence_band_eV": 4.27, "below_conduction_band_eV": 2.37}], "formation_energy_with_fermi_level_at_valence_band_top_eV": {"+5": -5.9, "+4": -3.99, "+3": -3.38, "+2": 0.17, "+1": 3.32, "0": 7.28, "-1": 10.76, "-2": 15.48, "-3": 19.3}, "formation_energy_with_fermi_level_in_mid_gap_eV": 6.57, "growth_for_these_energies": {"favours_the_defect": "most", "chemical_potentials_from_elements_at_0_K_eV": {"As": 0.0}, "in_equilibrium_with": ["elemental As"]}, "capture_of_a_carrier": {"charge_before": -1, "captures": "hole", "zero_phonon_line_eV": 3.48, "relaxation_energy_eV": 1.25, "mean_phonon_energy_meV": null, "huang_rhys_factor": null, "classical_barrier_to_nonradiative_capture_eV": null, "emission_peak_if_radiative_eV": 2.23, "emission_width_at_300_K_eV": null}}, "bader_charges": {"method": "Bader's partition of r²SCAN's density in our DFT code, on VASP's structures and spins, in units of e. They are usually much smaller than formal charges.", "by_the_cell's_charge": {"+3": {"guest": 1.8, "nearest_neighbours": [{"element": "O", "count": 3, "mean_charge": -1.34, "in_the_perfect_crystal": -1.44}]}, "+1": {"guest": 0.59, "nearest_neighbours": [{"element": "O", "count": 2, "mean_charge": -1.33, "in_the_perfect_crystal": -1.44}]}, "−1": {"guest": -0.55, "nearest_neighbours": [{"element": "O", "count": 1, "mean_charge": -1.28, "in_the_perfect_crystal": -1.44}]}, "−3": {"guest": -1.66, "nearest_neighbours": [{"element": "Y", "count": 4, "mean_charge": 2.13, "in_the_perfect_crystal": 2.29}, {"element": "F", "count": 2, "mean_charge": -0.85, "in_the_perfect_crystal": -0.85}]}}}, "second_code": {"method": "Our DFT code repeated the stable states in r²SCAN as single points on VASP's structures and spins, with its own PAW files and its own energies of the elements. It then searched each for a lower electronic state, with the spin free and the atoms held. The structures, the band edges, any change in a larger supercell and any hydrogen-like estimate are taken from the first calculation, so those aren't checked.", "levels_above_valence_band": {"(+5/+3)": {"VASP_eV": 1.26, "dft_eV": 1.32, "difference_as_percent_of_the_gap": 0.9}, "(+3/+1)": {"VASP_eV": 3.35, "dft_eV": 3.38, "difference_as_percent_of_the_gap": 0.4}, "(+1/−1)": {"VASP_eV": 3.72, "dft_eV": 3.7, "difference_as_percent_of_the_gap": -0.2}, "(−1/−3)": {"VASP_eV": 4.27, "dft_eV": 4.25, "difference_as_percent_of_the_gap": -0.2}}, "formation_energy_from_the_elements_in_mid_gap": {"VASP_eV": 6.69, "dft_eV": 6.58, "difference_as_percent": -1.7}, "search_by_charge": {"+5": "It found no state more than 0.05 eV lower.", "+3": "It found no state more than 0.05 eV lower.", "+1": "It found no state more than 0.05 eV lower.", "−1": "It found no state more than 0.05 eV lower.", "−3": "It found no state more than 0.05 eV lower."}}, "g0w0": {"method": "Our DFT code ran G₀W₀ from r²SCAN, without spin–orbit coupling, on the host's own cell, with a k-mesh of 8×8×4, and on the defect's closed shells, with the supercell's 66 sites and one k-point. A closed shell's quasiparticle gives the level with the atoms held, and our own code corrects that for the cell's size, taking its charge as a point. VASP's energy of the relaxation that follows is added where an electron leaves, and subtracted where one arrives. A level that takes several electrons at once is the mean of its steps. These levels weren't converged in the cell's size or checked against measurements, and a d or f level can depend strongly on the functional from which G₀W₀ starts.", "host's_gap_eV": 7.62, "levels": {"(+5/+3)": {"r²SCAN's_level_as_percent_of_HSE06's_gap": 19, "G₀W₀'s_level_above_its_valence_band_eV": 1.56, "as_percent_of_its_gap": 20, "steps": [{"from_charge": 5, "to_charge": 4, "G₀W₀'s_level_with_the_atoms_held_eV": 5.17, "change_in_a_larger_supercell_eV": -0.07}, {"from_charge": 3, "to_charge": 4, "G₀W₀'s_level_with_the_atoms_held_eV": -0.35, "r²SCAN's_relaxation_energy_eV": 1.14, "change_in_a_larger_supercell_eV": -0.22}]}, "(+3/+1)": {"r²SCAN's_level_as_percent_of_HSE06's_gap": 51, "G₀W₀'s_level_above_its_valence_band_eV": 3.88, "as_percent_of_its_gap": 51, "steps": [{"from_charge": 3, "to_charge": 2, "G₀W₀'s_level_with_the_atoms_held_eV": 6.02, "r²SCAN's_relaxation_energy_eV": 1.6, "change_in_a_larger_supercell_eV": -0.21, "doubt": "The guest has a host atom's site at a charge of +3 but not at +2, so this relaxation energy includes that rearrangement."}, {"from_charge": 1, "to_charge": 2, "G₀W₀'s_level_with_the_atoms_held_eV": 2.31, "r²SCAN's_relaxation_energy_eV": 1.2, "change_in_a_larger_supercell_eV": 0.02}]}, "(+1/−1)": {"r²SCAN's_level_as_percent_of_HSE06's_gap": 56, "G₀W₀'s_level_above_its_valence_band_eV": 4.24, "as_percent_of_its_gap": 56, "steps": [{"from_charge": 1, "to_charge": 0, "G₀W₀'s_level_with_the_atoms_held_eV": 6.55, "r²SCAN's_relaxation_energy_eV": 2.09, "change_in_a_larger_supercell_eV": 0.07}, {"from_charge": -1, "to_charge": 0, "G₀W₀'s_level_with_the_atoms_held_eV": 2.62, "r²SCAN's_relaxation_energy_eV": 1.25, "change_in_a_larger_supercell_eV": 0.09}]}, "(−1/−3)": {"r²SCAN's_level_as_percent_of_HSE06's_gap": 64, "G₀W₀'s_level_above_its_valence_band_eV": 4.86, "as_percent_of_its_gap": 64, "steps": [{"from_charge": -1, "to_charge": -2, "G₀W₀'s_level_with_the_atoms_held_eV": 7.3, "r²SCAN's_relaxation_energy_eV": 1.96, "doubt": "Relaxed from its copy nearest the initial structure, the final state lies 0.06 eV higher in this supercell, so the relaxation energy is unsure by at least that difference.", "change_in_a_larger_supercell_eV": 0.05}, {"from_charge": -3, "to_charge": -2, "G₀W₀'s_level_with_the_atoms_held_eV": 3.31, "r²SCAN's_relaxation_energy_eV": 0.96, "change_in_a_larger_supercell_eV": 0.06}]}}}}, "HSE06": {"method": {"name": "HSE06 supercell at one k-point, with the atoms relaxed from where r²SCAN left them after a search in PBEsol, and corrected for its size, with r²SCAN's changes of energy in a larger supercell of 132 atoms", "program": "Our DFT code, after the semilocal runs in VASP 6.6.1, with our own scripts for the search, the relaxations and the size correction", "known_error": "As it's run here, against 9 measured levels of interstitials (all in Si or Ge), this method was 0.13 eV off on average, or 12% of the gap (28% at worst), where guessing mid-gap is 26% off. Any that it didn't find in the gap (2) count as at its edge. That missed our pass mark, since it lacked over a fifth of the levels. It gave no value for 1 more. The tests of the method as it's run here weren't blind: the calculation, and our rules for which values count, were refined after results on those cases had been seen, though nothing was fitted to them."}, "values": {"host_band_gap_eV": 6.64, "stable_charges": [5, 3, 1, -1, -3], "further_charges_may_be_stable": true, "transition_levels": [{"charges": "+5/+3", "above_valence_band_eV": 1.4, "below_conduction_band_eV": 5.24}, {"charges": "+3/+1", "above_valence_band_eV": 3.47, "below_conduction_band_eV": 3.17}, {"charges": "+1/-1", "above_valence_band_eV": 3.76, "below_conduction_band_eV": 2.88}, {"charges": "-1/-3", "above_valence_band_eV": 4.36, "below_conduction_band_eV": 2.28}]}}, "DD-RSH-CAM": {"method": {"name": "DD-RSH-CAM supercell at one k-point, with the atoms relaxed from where r²SCAN left them after a search in PBEsol, and corrected for its size, with r²SCAN's changes of energy in a larger supercell of 132 atoms", "program": "Our DFT code, after the semilocal runs in VASP 6.6.1, with our own scripts for the search, the relaxations and the size correction", "known_error": "As it's run here, against 9 measured levels of interstitials (all in Si or Ge), this method was 0.23 eV off on average, or 20% of the gap (54% at worst), and mostly too high, where guessing mid-gap is 26% off. Any that it didn't find in the gap (2) count as at its edge. That missed our pass mark, since it lacked over a fifth of the levels. It gave no value for 1 more. The tests of the method as it's run here weren't blind: the calculation, and our rules for which values count, were refined after results on those cases had been seen, though nothing was fitted to them."}, "values": {"host_band_gap_eV": 8.52, "stable_charges": [5, 3, 1, -1, -3], "further_charges_may_be_stable": true, "transition_levels": [{"charges": "+5/+3", "above_valence_band_eV": 2.77, "below_conduction_band_eV": 5.75}, {"charges": "+3/+1", "above_valence_band_eV": 4.84, "below_conduction_band_eV": 3.69}, {"charges": "+1/-1", "above_valence_band_eV": 4.88, "below_conduction_band_eV": 3.65}, {"charges": "-1/-3", "above_valence_band_eV": 5.57, "below_conduction_band_eV": 2.96}]}}}, "formation_energy_from_the_elements_in_mid_gap": {"about": "The guest comes from its element at 0 K, and any atom that it replaces returns to its own, so no compound limits their chemical potentials. The Fermi level is in the middle of HSE06's gap, and each method has its own lowest charge there. The elements have r²SCAN's structures and magnetic orders in each method, but for weak moments and moves worth under 0.05 eV, and any change that r²SCAN found in a larger supercell is added in each. Unless it's noted otherwise, the r²SCAN and rev-vdW-DF2 values are VASP's, shifted by our DFT code's difference from it on single points in r²SCAN. The HSE06 value comes from the same code and supercells as its levels, with no dispersion forces. The rev-vdW-DF2 value comes from single points in VASP on r²SCAN's structures and spins, at each charge within 0.5 eV of the lowest in r²SCAN. HSE06's and rev-vdW-DF2's formation energies haven't been checked against measurements. The charge in mid-gap is +3 in r²SCAN, +3 in HSE06, +1 in rev-vdW-DF2.", "r²SCAN": {"program": "VASP, shifted towards our DFT code", "charge": 3, "energy_eV": 6.58}, "HSE06": {"program": "our DFT code", "charge": 3, "energy_eV": 6.31, "by_charge_with_fermi_level_at_valence_band_top_eV": {"+5": -6.45, "+3": -3.65, "+1": 3.3, "−1": 10.82, "−3": 19.55}}, "rev-vdW-DF2": {"program": "VASP, shifted towards our DFT code", "charge": 1, "energy_eV": 6.36}, "agreement": {"on_the_sign": "they agree", "spread_eV": 0.27, "spread_as_percent_of_the_mean_size": 4}}, "explaining_quantities": {"about": "These are for the first supercell, and the charges that came out stable, except those whose energy is only an estimate. Each functional relaxes from the last one's structure, and stops once it's predicted to gain under 8 meV more (16 in r²SCAN, after its first step), so distances may be a few hundredths of an Å off its own minimum, or still the last one's. One k-point can split bonds that should be equal, by as much as 6% for a soft centre in a narrow gap, and so a splitting of that size doesn't show a real distortion. A guest's move off its site may be false too. Orbitals are Kohn–Sham ones at the supercell's one k-point, which misses the band edges, and count from that functional's own valence-band top with no correction for the cell's charge, so they aren't transition levels. The nearest atoms needn't all be bonded.", "host_band_edges_on_r²SCAN's_structure_with_the_mean_potentials_aligned": {"r²SCAN": {"valence_band_top_eV": 0.0, "conduction_band_bottom_eV": 5.5}, "HSE06": {"valence_band_top_eV": -0.74, "conduction_band_bottom_eV": 5.89}}, "host_static_permittivity_in_r²SCAN_principal_values": [11.8, 12.6, 12.6], "r²SCAN": {"moments_and_shares": "within VASP's atomic spheres", "by_charge": {"+3": {"nearest_atoms_Å": {"O": [1.81, 1.81, 1.81], "F": [2.7]}, "largest_move_of_a_host_atom_Å": 2.4, "the_cell's_moment_μB": 0, "highest_filled_orbital": {"eV": 0.45, "percent_on_the_guest": 22}, "lowest_empty_orbital": {"eV": 4.72, "percent_on_the_guest": 0}}, "+1": {"nearest_atoms_Å": {"O": [1.89, 1.89], "Y": [2.58, 2.58]}, "largest_move_of_a_host_atom_Å": 0.34, "the_cell's_moment_μB": 0, "highest_filled_orbital": {"eV": 2.37, "percent_on_the_guest": 35}, "lowest_empty_orbital": {"eV": 4.8, "percent_on_the_guest": 26}}, "-1": {"nearest_atoms_Å": {"O": [1.89], "Y": [2.57, 2.61, 2.63]}, "largest_move_of_a_host_atom_Å": 1.42, "the_cell's_moment_μB": 0, "highest_filled_orbital": {"eV": 2.08, "percent_on_the_guest": 42}, "lowest_empty_orbital": {"eV": 4.96, "percent_on_the_guest": 18}}, "-3": {"nearest_atoms_Å": {"Y": [2.52, 2.55, 2.62, 2.79], "F": [2.96, 2.97]}, "largest_move_of_a_host_atom_Å": 3.79, "the_cell's_moment_μB": 0, "highest_filled_orbital": {"eV": 2.11, "percent_on_the_guest": 45}, "lowest_empty_orbital": {"eV": 5.4, "percent_on_the_guest": 2}}}}, "HSE06": {"moments_and_shares": "Hirshfeld's and Voronoi's, in our DFT code", "by_charge": {"+3": {"nearest_atoms_Å": {"O": [1.79, 1.79, 1.79], "F": [2.71]}, "largest_move_of_a_host_atom_Å": 2.39, "the_cell's_moment_μB": 0, "highest_filled_orbital": {"eV": 0.71, "percent_on_the_guest": 28}, "lowest_empty_orbital": {"eV": 5.93, "percent_on_the_guest": 0}}, "+1": {"nearest_atoms_Å": {"O": [1.86, 1.86], "Y": [2.59, 2.59]}, "largest_move_of_a_host_atom_Å": 0.37, "the_cell's_moment_μB": 0, "highest_filled_orbital": {"eV": 2.79, "percent_on_the_guest": 42}, "lowest_empty_orbital": {"eV": 6.09, "percent_on_the_guest": 29}}, "-1": {"nearest_atoms_Å": {"O": [1.87], "Y": [2.58, 2.62, 2.63]}, "largest_move_of_a_host_atom_Å": 1.41, "the_cell's_moment_μB": 0, "highest_filled_orbital": {"eV": 2.44, "percent_on_the_guest": 52}, "lowest_empty_orbital": {"eV": 6.13, "percent_on_the_guest": 22}}, "-3": {"nearest_atoms_Å": {"Y": [2.53, 2.63, 2.78], "F": [2.96, 2.96]}, "largest_move_of_a_host_atom_Å": 3.8, "the_cell's_moment_μB": 0, "highest_filled_orbital": {"eV": 2.47, "percent_on_the_guest": 57}, "lowest_empty_orbital": {"eV": 6.47, "percent_on_the_guest": 5}}}}, "DD-RSH-CAM": {"moments_and_shares": "Hirshfeld's and Voronoi's, in our DFT code", "by_charge": {"+3": {"nearest_atoms_Å": {"O": [1.75, 1.76, 1.76], "F": [2.76]}, "largest_move_of_a_host_atom_Å": 2.36, "the_cell's_moment_μB": 0, "highest_filled_orbital": {"eV": 0.99, "percent_on_the_guest": 34}, "lowest_empty_orbital": {"eV": 7.84, "percent_on_the_guest": 0}}, "+1": {"nearest_atoms_Å": {"O": [1.82, 1.82], "Y": [2.58, 2.59]}, "largest_move_of_a_host_atom_Å": 0.39, "the_cell's_moment_μB": 0, "highest_filled_orbital": {"eV": 3.25, "percent_on_the_guest": 44}, "lowest_empty_orbital": {"eV": 8.11, "percent_on_the_guest": 27}}, "-1": {"nearest_atoms_Å": {"O": [1.85], "Y": [2.6, 2.62, 2.63]}, "largest_move_of_a_host_atom_Å": 1.38, "the_cell's_moment_μB": 0, "highest_filled_orbital": {"eV": 2.97, "percent_on_the_guest": 54}, "lowest_empty_orbital": {"eV": 8.04, "percent_on_the_guest": 20}}, "-3": {"nearest_atoms_Å": {"Y": [2.55, 2.57, 2.64, 2.8], "F": [2.98, 2.99]}, "largest_move_of_a_host_atom_Å": 3.81, "the_cell's_moment_μB": 0, "highest_filled_orbital": {"eV": 3.03, "percent_on_the_guest": 59}, "lowest_empty_orbital": {"eV": 8.34, "percent_on_the_guest": 5}}}}}, "structure": {"host": {"relaxed_in": "r²SCAN", "relaxed_by": "our DFT code", "cell": {"a": 3.796, "c": 18.899}, "sites": [["Y", "6c", 0, 0, 0.2415], ["O", "6c", 0, 0, 0.1213], ["F", "6c", 0, 0, 0.3695]], "starting_structure": "a measured one from the Crystallography Open Database"}, "defect_in_r²SCAN": {"supercell_vectors_Å": [[7.592, -6.575, 0.0], [-7.592, -2.192, 6.3], [-1.898, -7.671, -6.3]], "the_16_nearest_atoms_from_the_guest_by_charge_Å": {"+5": [["O", 1.4, 0.88, 0.34], ["O", -0.07, -1.67, 0.27], ["O", -1.48, 0.8, 0.28], ["O", -0.06, 0.09, -1.71], ["F", 2.02, -1.24, 2.01], ["Y", -0.11, -2.21, -2.23], ["F", -0.06, 0.1, 3.18], ["Y", 1.9, 1.23, -2.25], ["F", -0.25, 2.5, 1.98], ["F", -2.3, -1.07, 2.07], ["Y", -1.85, 1.06, 2.49], ["Y", -2.1, 1.21, -2.24], ["F", 1.78, -1.04, -3.11], ["Y", 3.64, 0.01, 0.91], ["Y", 1.85, -3.2, 0.81], ["F", -2.01, -1.04, -3.1]], "+3": [["O", -0.28, 0.18, -1.78], ["O", -0.01, -1.8, -0.16], ["O", 1.55, 0.93, -0.15], ["F", 1.85, -1.11, 1.63], ["O", -2.38, 1.36, -0.11], ["F", -0.2, 2.44, 1.53], ["Y", -1.84, 1.08, 1.95], ["F", -2.23, -1.03, 1.58], ["F", -0.19, 0.13, 3.0], ["Y", -0.19, -2.1, -2.47], ["Y", 1.73, 1.24, -2.49], ["Y", -2.22, 1.27, -2.42], ["Y", 3.56, 0.08, 0.53], ["Y", 1.74, -3.15, 0.47], ["Y", 1.65, 3.41, 0.46], ["Y", -2.16, -3.13, 0.52]], "+1": [["O", -0.28, -1.7, -0.77], ["O", 1.64, -0.59, 0.73], ["Y", 1.88, -0.62, -1.66], ["Y", -0.4, -1.93, 1.66], ["O", -2.34, -0.79, 0.85], ["O", 1.87, 1.66, -0.91], ["O", -0.18, 2.54, 0.88], ["F", -0.23, 0.29, 2.7], ["O", -2.16, 1.43, -0.89], ["F", -0.22, 0.39, -2.7], ["Y", 1.82, 1.67, 1.47], ["Y", -2.34, -0.73, -1.52], ["Y", -2.13, 1.42, 1.42], ["Y", -0.17, 2.55, -1.46], ["F", 1.63, -2.81, 2.38], ["F", 1.63, -2.82, -2.44]], "-1": [["O", -0.13, 1.44, 1.21], ["Y", 2.06, 1.48, 0.45], ["Y", 0.01, -2.57, 0.45], ["Y", -2.28, 1.24, 0.42], ["F", 1.82, -1.82, -0.94], ["F", 0.49, 2.68, -0.94], ["F", -2.63, -0.8, -0.91], ["F", -0.43, -2.27, -1.86], ["F", 2.11, 0.95, -1.9], ["Y", -0.08, 0.14, 3.09], ["F", -2.0, 1.39, -1.98], ["O", -0.07, -2.1, 2.6], ["O", 1.94, 1.2, 2.73], ["O", -0.08, -0.01, -3.58], ["O", -2.13, 1.11, 2.72], ["Y", 1.87, -1.03, -3.06]], "-3": [["Y", 2.19, 1.25, 0.08], ["Y", -2.27, 1.17, -0.08], ["Y", -0.04, -2.62, 0.02], ["Y", -0.06, -0.15, 2.78], ["F", -2.04, -1.82, -1.13], ["F", 1.93, -1.93, -1.16], ["O", 1.9, 0.98, 2.37], ["O", -0.05, -2.31, 2.22], ["F", 2.3, 0.59, -2.17], ["F", 1.15, 2.66, -1.42], ["O", -2.01, 0.91, 2.37], ["O", -2.11, 0.72, -2.37], ["F", -1.27, 2.81, -1.38], ["F", -0.06, -2.46, -2.44], ["Y", -0.16, 1.86, -3.14], ["O", 3.76, -0.17, 0.6]]}}}, "notes": {"on all the methods": ["Charges from +5 to −3 were calculated, in a supercell of 66 atoms whose images lie 10.0 Å apart. There, at one mean-value k-point, away from Γ, VASP relaxed 165 defect structures with PBEsol, and then, with r²SCAN, the best at each charge that the defect held. A relaxation stops, often at its first step in the second functional, once it is predicted to gain under 4 meV more in the first or 8 meV in the second (16 after its first step), and that gain is counted. One that runs out of steps may have up to 50 meV left. The size correction (after Kumagai and Oba) uses a static permittivity of 11.8 to 12.6 by axis. Of the structures in PBEsol, 108 began from random places, at charges of +5, +4, +3, +2, +1, 0, −1, −2 and −3, and two of these came to no usable end. Where PBEsol left other forms near the best there, the lowest few were relaxed in r²SCAN too. Last, 16 in PBEsol began from the best structure of a nearby charge. That stage, with its finds carried to nearby charges, lowered the first supercell's own state by 1.27 eV at +5, 0.79 eV at +4, 0.57 eV at +3, 0.12 eV at 0, 0.50 eV at −2 and 1.19 eV at −3.", "Only its likeliest places and some random ones were calculated, so a lower one may have been missed.", "A guest that takes a host atom's site, and leaves that atom between the others, can count as this defect too, but the search often misses such forms. The values aren't compared with those of the two as separate defects, which may cost less.", "At a charge of +3 it has in effect taken one Y's site in the first supercell, so the atom without a site is the host's.", "Only the nearest neighbours are listed, so longer bonds may be left out.", "Every value leaves out spin–orbit coupling, which in r²SCAN hardly changes the host's gap.", "The host was relaxed with its symmetry kept. On a coarser k-mesh that both codes took, VASP's gap with the supercell's PAW files differs from our DFT code's in HSE06 by −0.002 eV (+0.0%), and in DD-RSH-CAM by +0.013 eV (+0.2%).", "DD-RSH-CAM's share of exact exchange comes from the electronic permittivity in r²SCAN, and wasn't made self-consistent. Fitted to the screening in the random-phase approximation on r²SCAN's bands, its inverse range is 1.47 Å⁻¹.", "The search can still miss a lower structure. In 91 settled defects of a random sample, twelve further random starting structures at each charge that they held lowered the least energy at some Fermi level by over 0.1 eV in 11, in r²SCAN's first supercell. The median of those falls was 0.4 eV (17% of the gap), and the largest 1.9 eV. Counting unstable charges too, 27 of 424 states fell by over 0.1 eV. This record's values include no such further random structures.", "At a charge of 0, the stage with random starts replaced the search's earlier state, for a gain of under 0.5 eV. That earlier state didn't go on to any larger supercell or hybrid, where it could be the lower. ", "To scale any error here, 0.1 eV is 1.5% of this crystal's gap in HSE06. The tests and other runs of ours that the methods' notes cite mostly used earlier builds of the programs."], "on r²SCAN": ["Aligned by the mean electrostatic potential, HSE06's valence-band top lies 0.74 eV below r²SCAN's, and its conduction-band bottom 0.39 eV above r²SCAN's, whose gap is 5.50 eV with the supercell's settings. Unless it is said below, a deep level stays put while those edges move, so its depth changes by that edge's shift.", "With r²SCAN, VASP also relaxed the states that are stable or nearly so in a larger supercell, of 132 atoms whose images lie 12.8 Å apart, and corrected them likewise. That changed their energies by +0.36 eV at +5, +0.29 eV at +4, +0.07 eV at +3, −0.13 eV at +2, −0.11 eV at +1, −0.05 eV at 0, +0.04 eV at −1, +0.09 eV at −2 and +0.15 eV at −3. The results include those changes, while the structures and the relaxation that follows a capture are the first cell's. Any other charge takes the change of the nearest one that was repeated. Counting from the valence-band top, the first cell alone gave (+5/+3) at 1.40 eV; (+3/+1) at 3.45 eV; (+1/−1) at 3.64 eV; (−1/−3) at 4.22 eV. A still larger cell might move (+5/+3) by up to as much again, either way.", "The level (+5/+3) takes more than one electron at once (negative U), and there the charge +4 lies 0.65 eV higher. The level (+3/+1) takes more than one electron at once (negative U), and there the charge +2 lies 0.20 eV higher. The level (+1/−1) takes more than one electron at once (negative U), and there the charge 0 lies 0.24 eV higher. The level (−1/−3) takes more than one electron at once (negative U), and there the charge −2 lies 0.45 eV higher.", "At a charge of −3, it has 4 Y at 2.52 to 2.79 Å and 2 F at 2.96 Å, and one O atom has moved 3.8 Å away from it. At a charge of −1, it has 1 O at 1.89 Å, and one O atom has moved 1.4 Å away from it. At a charge of +1, it has 2 O at 1.89 Å. At a charge of +3, it has 3 O at 1.81 Å, and one Y atom has moved 2.4 Å away from it.", "At a charge of −1 the defect can capture a hole from the valence-band top, which frees 3.48 eV. The atoms then move, by 13.3 amu^½ Å in mass-weighted distance, and give 1.25 eV to phonons, so the emission peaks at 2.23 eV. Of that relaxation, 0.47 eV is the correction for the cell's size, mostly for the ions' polarisation beyond it. The motion and its forces are only those within the cell. Any error in HSE06's gap passes into these energies. So this capture's relaxation probably includes a step from one well to another, which one pair of parabolas doesn't describe, and no phonon energy, Huang–Rhys factor, barrier or width is given. This capture is at the level (0/−1), 3.48 eV above the valence-band top and 3.16 eV below the conduction-band bottom. That isn't among the levels above, since the state at a charge of 0 misses being stable by 0.24 eV where it comes nearest. In that state, with one unpaired electron and 52% of the atoms' spin on one As, it has 2 O at 1.99 to 2.38 Å, and one F atom has moved 0.7 Å away from it. The hole is taken from its band's edge, though by this method it first traps itself in this crystal, by 0.97 eV, which would lower the zero-phonon line by as much. In our tests of an earlier version of this method in GaN, emission peaks were 0.15 to 0.9 eV too low, or 4 to 26% of its gap.", "At a charge of +5 the correction for the cell's size is 4.3 eV. It takes the charge as a point, and hasn't been tested here at so high a charge, so what rests on that state is less sure than usual. The search stops at a charge of −3, though the defect may have room for more electrons. So a level may be missing, and the formation energy too high where the Fermi level is high.", "With the Fermi level less than 1.18 eV above the valence-band top, or less than 0.21 eV below the conduction-band bottom, its energy is below zero, so it would form until it had pushed the Fermi level back.", "The size correction reaches 4.3 eV in the first supercell, so the energy at a charge of +5, +4 and +3 is less sure. HSE06 often makes so wide a gap too narrow, by a few tenths of an eV or, in the widest, by over 2 eV, so levels may lie further from one edge or both than is given, and one just inside the true gap may be missed. The edges' error also passes into the formation energies of charged states, and of those with a shallow or localised carrier.", "The chemical potentials rest on energies at 0 K in r²SCAN, by our DFT code, of the elements, the host and any competing phases, each relaxed within its symmetry and searched for lower magnetic states in small cells. Those phases were picked from lists of known and predicted crystals by earlier calculations and learned potentials' estimates, so one may have been missed. Unmeasured cells that seem to be only the host with a little of the guest weren't counted.", "At a charge of −3 it has in effect taken one O's site in the first supercell, so the atom without a site is the host's.", "At a charge of +5 it has pushed one Y so far that it may have taken that atom's site, and left that atom as the interstitial. The two may then cost less apart."], "on HSE06": ["Our DFT code then relaxed the perfect cell and nine of the defect's structures in HSE06, on the same lattice. The perfect cell's atoms moved by up to 0.01 Å, which gained 0.02 eV, and the defect's structures were given the same moves beforehand. The valence-band top and the gap of 6.64 eV are HSE06's by our DFT code for the crystal's own cell, whose atoms were relaxed likewise, but on a k-mesh and with its symmetry kept. That hardly changed the gap.", "At each structure's end our DFT code searched for a lower electronic state, with the net spin free. The atoms were held in that search, so it can miss a state that is lower only once they have moved. For the states that count it found none more than 0.03 eV lower.", "With r²SCAN, VASP also relaxed the states that are stable or nearly so in a larger supercell, of 132 atoms whose images lie 12.8 Å apart, and corrected them likewise. That changed their energies by +0.36 eV at +5, +0.29 eV at +4, +0.07 eV at +3, −0.13 eV at +2, −0.11 eV at +1, −0.05 eV at 0, +0.04 eV at −1, +0.09 eV at −2 and +0.15 eV at −3. HSE06 wasn't run in that cell, and its energies at those charges are given the same changes. A still larger cell might move a level by up to as much again, either way. Any other charge takes the change of the nearest one that was repeated.", "As the Fermi level rises through the gap, the defect's charge goes from +5 to +3, then +1, then −1, then −3. (+5/+3) lies 1.40 eV above the valence-band top and 5.24 eV below the conduction-band bottom. It takes more than one electron at once (negative U), and there the charge +4 lies 0.80 eV higher. (+3/+1) lies 3.47 eV above the valence-band top and 3.17 eV below the conduction-band bottom. It takes more than one electron at once (negative U), and there the charge +2 lies 0.36 eV higher. (+1/−1) lies 3.76 eV above the valence-band top and 2.88 eV below the conduction-band bottom. It takes more than one electron at once (negative U), and there the charge 0 lies 0.30 eV higher. (−1/−3) lies 4.36 eV above the valence-band top and 2.28 eV below the conduction-band bottom. It takes more than one electron at once (negative U), and there the charge −2 lies 0.57 eV higher.", "Counting from the valence-band top, the study from r²SCAN's energies, in the same gap, has (+5/+3) at 1.26 eV; (+3/+1) at 3.35 eV; (+1/−1) at 3.72 eV; (−1/−3) at 4.27 eV.", "At a charge of −3, it has 4 Y at 2.53 to 2.78 Å and 2 F at 2.96 Å, and one O atom has moved 3.8 Å away from it. At a charge of −1, it has 1 O at 1.87 Å, and one O atom has moved 1.4 Å away from it. At a charge of +1, it has 2 O at 1.86 Å. At a charge of +3, it has 3 O at 1.79 Å, and one Y atom has moved 2.4 Å away from it.", "The defect's own relaxation in HSE06 gained 0.03 eV at +5, 0.03 eV at +4, 0.03 eV at +3, 0.04 eV at +2, 0.03 eV at +1, 0.02 eV at 0, 0.02 eV at −1, 0.02 eV at −2 and 0.02 eV at −3.", "The following capture's numbers are only for information, and aren't settled, since one of its two states isn't counted as stable. At a charge of −1 the defect can capture a hole from the valence-band top, which frees 3.47 eV. The atoms then move, by 13.2 amu^½ Å in mass-weighted distance, and give 1.28 eV to phonons, so the emission peaks at 2.19 eV. Of that relaxation, 0.47 eV is the correction for the cell's size, mostly for the ions' polarisation beyond it. The motion and its forces are only those within the cell. Any error in HSE06's gap passes into these energies. So this capture's relaxation probably includes a step from one well to another, which one pair of parabolas doesn't describe, and no phonon energy, Huang–Rhys factor, barrier or width is given. This capture is at the level (0/−1), 3.47 eV above the valence-band top and 3.17 eV below the conduction-band bottom. That isn't among the levels above, since the state at a charge of 0 misses being stable by 0.30 eV where it comes nearest. In that state, with one unpaired electron and 54% of the atoms' spin on one As, it has 2 O at 1.97 to 2.37 Å, and one F atom has moved 0.7 Å away from it.", "At a charge of +5 the correction for the cell's size is 3.0 eV. It takes the charge as a point, and hasn't been tested here at so high a charge, so what rests on that state is less sure than usual. The search stops at a charge of −3, though the defect may have room for more electrons. So a level may be missing where the Fermi level is high.", "HSE06 often makes so wide a gap too narrow, by a few tenths of an eV or, in the widest, by over 2 eV, so levels may lie further from one edge or both than is given, and one just inside the true gap may be missed.", "At a charge of −3 and +5 it has pushed one O so far that it may have taken that atom's site, and left that atom as the interstitial. The two may then cost less apart."], "on DD-RSH-CAM": ["Our DFT code then relaxed the perfect cell and nine of the defect's structures in DD-RSH-CAM, on the same lattice. The perfect cell's atoms moved by up to 0.01 Å, which gained 0.02 eV, and the defect's structures were given the same moves beforehand. The valence-band top and the gap of 8.52 eV are DD-RSH-CAM's by our DFT code for the crystal's own cell, whose atoms were relaxed likewise, but on a k-mesh and with its symmetry kept. That hardly changed the gap. DD-RSH-CAM's share of exact exchange falls from 100% at short range to 31% at long range, which is the inverse of the crystal's electronic permittivity, and is half way between at 0.3 Å.", "At each structure's end our DFT code searched for a lower electronic state, with the net spin free. The atoms were held in that search, so it can miss a state that is lower only once they have moved. For the states that count it found none more than 0.03 eV lower.", "With r²SCAN, VASP also relaxed the states that are stable or nearly so in a larger supercell, of 132 atoms whose images lie 12.8 Å apart, and corrected them likewise. That changed their energies by +0.36 eV at +5, +0.29 eV at +4, +0.07 eV at +3, −0.13 eV at +2, −0.11 eV at +1, −0.05 eV at 0, +0.04 eV at −1, +0.09 eV at −2 and +0.15 eV at −3. DD-RSH-CAM wasn't run in that cell, and its energies at those charges are given the same changes. A still larger cell might move a level by up to as much again, either way. Any other charge takes the change of the nearest one that was repeated.", "As the Fermi level rises through the gap, the defect's charge goes from +5 to +3, then +1, then −1, then −3. (+5/+3) lies 2.77 eV above the valence-band top and 5.75 eV below the conduction-band bottom. It takes more than one electron at once (negative U), and there the charge +4 lies 0.93 eV higher. (+3/+1) lies 4.84 eV above the valence-band top and 3.69 eV below the conduction-band bottom. It takes more than one electron at once (negative U), and there the charge +2 lies 0.54 eV higher. (+1/−1) lies 4.88 eV above the valence-band top and 3.65 eV below the conduction-band bottom. It takes more than one electron at once (negative U), and there the charge 0 lies 0.39 eV higher. (−1/−3) lies 5.57 eV above the valence-band top and 2.96 eV below the conduction-band bottom. It takes more than one electron at once (negative U), and there the charge −2 lies 0.58 eV higher.", "Counting from the valence-band top, the study from r²SCAN's energies, in HSE06's gap of 6.6 eV, has (+5/+3) at 1.26 eV; (+3/+1) at 3.35 eV; (+1/−1) at 3.72 eV; (−1/−3) at 4.27 eV. That puts (+5/+3) 5.38 eV, (+3/+1) 3.29 eV, (+1/−1) 2.92 eV and (−1/−3) 2.37 eV below HSE06's conduction-band bottom.", "At a charge of −3, it has 4 Y at 2.55 to 2.80 Å and 2 F at 2.98 Å, and one O atom has moved 3.8 Å away from it. At a charge of −1, it has 1 O at 1.85 Å, and one O atom has moved 1.4 Å away from it. At a charge of +1, it has 2 O at 1.82 Å. At a charge of +3, it has 3 O at 1.76 Å, and one Y atom has moved 2.4 Å away from it.", "The defect's own relaxation in DD-RSH-CAM gained 0.15 eV at +5, 0.13 eV at +4, 0.14 eV at +3, 0.12 eV at +2, 0.11 eV at +1, 0.06 eV at 0, 0.05 eV at −1, 0.06 eV at −2 and 0.06 eV at −3.", "The following capture's numbers are only for information, and aren't settled, since one of its two states isn't counted as stable. At a charge of −1 the defect can capture a hole from the valence-band top, which frees 4.48 eV. The atoms then move, by 13.1 amu^½ Å in mass-weighted distance, and give 1.13 eV to phonons, so the emission peaks at 3.36 eV. Of that relaxation, 0.49 eV is the correction for the cell's size, mostly for the ions' polarisation beyond it. The motion and its forces are only those within the cell. Any error in DD-RSH-CAM's gap passes into these energies. So this capture's relaxation probably includes a step from one well to another, which one pair of parabolas doesn't describe, and no phonon energy, Huang–Rhys factor, barrier or width is given. This capture is at the level (0/−1), 4.48 eV above the valence-band top and 4.04 eV below the conduction-band bottom. That isn't among the levels above, since the state at a charge of 0 misses being stable by 0.39 eV where it comes nearest. In that state, with one unpaired electron and 56% of the atoms' spin on one As, it has 1 O at 1.94 Å, and one F atom has moved 0.7 Å away from it.", "At a charge of +5 the correction for the cell's size is 3.1 eV. It takes the charge as a point, and hasn't been tested here at so high a charge, so what rests on that state is less sure than usual. The search stops at a charge of −3, though the defect may have room for more electrons. So a level may be missing where the Fermi level is high.", "In our tests on oxides of Zn, Cd or main-group metals, DD-RSH-CAM's gap was usually wider than the measured one, in nine of them by 0.7 eV on average. So this gap may be too wide, and levels may lie nearer one edge or both than is given.", "At a charge of −3 it has in effect taken one O's site in the first supercell, so the atom without a site is the host's.", "At a charge of +5 it has pushed one Y so far that it may have taken that atom's site, and left that atom as the interstitial. The two may then cost less apart."]}, "run_times": ["HSE06 single point, with a search for lower states, in our DFT code, 2 runs (66 to 67 atoms): 251 to 393 s each on 8 vCPUs (AMD EPYC).", "HSE06 relaxation, with a search for lower states, in our DFT code, 11 runs (66 to 67 atoms): 174 to 2,043 s each on 8 vCPUs (AMD EPYC, Intel Xeon).", "HSE06 band edges of the host in our DFT code (6 atoms): 12 s on 16 vCPUs (AMD EPYC).", "HSE06 relaxation of the host's own cell in our DFT code (6 atoms): 43 s on 8 vCPUs (AMD EPYC).", "HSE06 band edges of the host in our DFT code (6 atoms): 22 s on 8 vCPUs (AMD EPYC).", "DD-RSH-CAM single point, with a search for lower states, in our DFT code, 2 runs (66 to 67 atoms): 415 to 808 s each on 8 vCPUs (AMD EPYC).", "DD-RSH-CAM relaxation, with a search for lower states, in our DFT code, 11 runs (66 to 67 atoms): 368 to 2,195 s each on 8 vCPUs (AMD EPYC, Intel Xeon).", "DD-RSH-CAM band edges of the host in our DFT code (6 atoms): 27 s on 16 vCPUs (AMD EPYC).", "DD-RSH-CAM relaxation of the host's own cell in our DFT code (6 atoms): 59 s on 8 vCPUs (AMD EPYC).", "DD-RSH-CAM band edges of the host in our DFT code (6 atoms): 104 s on 8 vCPUs (Intel Xeon).", "HSE06 single point of a reference in our DFT code (2 atoms): 57 s on 8 vCPUs (AMD EPYC).", "r²SCAN single point, with a search for lower states, in our DFT code, 6 runs (66 to 67 atoms): 31 to 72 s each on 8 vCPUs (AMD EPYC).", "r²SCAN single point of a reference in our DFT code (2 atoms): 6 s on 8 vCPUs (AMD EPYC).", "G₀W₀ of the host in our DFT code (6 atoms): 42 s on 16 vCPUs (AMD EPYC).", "G₀W₀ of a doped supercell in our DFT code, 5 runs (67 atoms): 101 to 144 s each on 16 vCPUs (Intel Xeon)."]}